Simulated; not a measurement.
{"formula": "Sr6NiRu2O12", "space_group": "C2/m", "property": "band gap and magnetic moments under pressure", "method": {"name": "r²SCAN+U (U = 2.4 eV on Ni), from cells of slightly less and more volume with the shape and atoms relaxed, at 0 K", "program": "dft", "known_error": "In our tests of r²SCAN on nine mostly stiff crystals without moments, the gap's dE/d ln V was on average 1.0 eV from the measured one and its dE/dP 7 meV per GPa, though a soft crystal's error per GPa can be many times that, and those tests say nothing of a magnet's slopes."}, "notes": ["The remaining notes are on the crystal's structure and ground state.", "r²SCAN+U can choose the wrong magnetic order, or give one to a crystal that really has none."], "caution": "The crystal's structure or ground state is in some doubt; see the notes after the results.", "values": {"gap_slope_with_pressure_meV_per_GPa": -20.7, "gap_slope_with_log_volume_eV": 2.62, "least_direct_gap_slope_with_log_volume_eV": null, "log_moment_slope_with_log_volume": 0.22, "hydrostatic_bulk_modulus_GPa": 126}, "structure": {"cell": {"a": 16.538, "b": 5.517, "c": 6.882, "beta": 113.59}, "sites": [["Sr", "4i", 0.112, 0, 0.7089], ["Sr", "4i", 0.2075, 0, 0.2907], ["Sr", "4i", 0.4516, 0, 0.7127], ["Ni", "2a", 0, 0, 0], ["Ru", "4i", 0.3339, 0, 0.0009], ["O", "4e", 0.25, 0.25, 0], ["O", "4i", 0.0561, 0, 0.3305], ["O", "4i", 0.2805, 0, 0.683], ["O", "4i", 0.3855, 0, 0.3162], ["O", "8j", 0.0859, 0.2581, 0.0001]], "relaxed_in": "r²SCAN+U (U = 2.4 eV on Ni)", "starting_structure": "a guess, made by putting other elements into another crystal's structure, and relaxing or resizing it with learned potentials"}, "ground_state": {"method": "r²SCAN+U", "program": "dft", "energy_above_hull_meV_per_atom": 0, "band_gap_eV": 1.29, "magnetic_order": "antiferromagnetic"}, "notes_on_the_results": {"notes": ["With 2% less and more volume (steps of 0.02 in ln V), and the shape and atoms relaxed, in the same magnetic order, the pressure changes by +2.65 and −2.41 GPa, which is a bulk modulus of 126 GPa. Each 1% of volume changes a by 0.35%, b by 0.35% and c by 0.31%, and the angles too.", "The r²SCAN+U gap changes by −52 meV when squeezed and by +52 meV when stretched, so dE/d ln V is 2.62 eV and dE/dP is −20.7 meV per GPa.", "The least direct gap is given no slope, since the cell folds the bands of a smaller one.", "The integral of the spin density's size, which is 0.36 μB per atom, changes by −0.44% when squeezed and by +0.42% when stretched, so d ln m/d ln V is 0.22.", "The remaining notes are on the crystal's structure and ground state.", "The crystal has moments on Ru, which has no U, and in our tests on such compounds the gap in r²SCAN+U was typically a third of HSE06's.", "The ground state leaves out spin–orbit coupling, which is strong on Ru, and can change or remove the moments, and with them the order and any gap."]}, "run_times": {"this_property": ["r²SCAN+U relaxation in a fixed cell, 7 runs (42 atoms, 80 k-points, spin-polarised): from 65 s (2 steps) to 1.8 min (5 steps) on 16 vCPUs, summing to 10 min.", "r²SCAN+U single point with band energies, 3 runs (42 atoms, 80 k-points, bands at 27 k-points, spin-polarised): 58 to 91 s each on 16 vCPUs (AMD EPYC), summing to 3.5 min.", "Together these used 3.7 vCPU-hours."]}}